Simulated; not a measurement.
{"formula": "CsCl", "space_group": "Pm-3m", "property": "the gap in a hybrid made for molecules, with unscreened exchange at long range", "method": {"name": "a long-range corrected hybrid, starting from the crystal as relaxed in r²SCAN+rVV10", "program": "dft", "settings": {"hybrid": "LC-wPBE"}, "run_in": "LC-ωPBE", "as_run": ["The DFT code calculated the crystal as relaxed in r²SCAN+rVV10, with no atom moved, in LC-ωPBE, which has no exact exchange at short range and 100% at long range, on PBE."], "in_general": "CAM-B3LYP (Yanai et al., 2004) and LC-ωPBE (Vydrov and Scuseria, 2006) lack a crystal's screening. Spin–orbit coupling and zero-point motion are left out. Allowing for those, in our tests CAM-B3LYP's gaps were 1 to 3 eV too wide in semiconductors and main-group oxides, and LC-ωPBE's 4 to 5, reaching 5 and 7 with partly filled d shells. CAM-B3LYP was within about 1 eV in alkali halides and alkaline-earth fluorides. The DFT code gives the levels and the moments. Our own scripts find the band edges, taking levels between the k-mesh's points from a like hybrid of shorter range."}, "notes": ["The DFT code calculated the crystal as relaxed in r²SCAN+rVV10, with no atom moved, in LC-ωPBE, which has no exact exchange at short range and 100% at long range, on PBE."], "structure": {"cell": {"a": 4.085}, "sites": [["Cs", "1a", 0, 0, 0], ["Cl", "1b", 0.5, 0.5, 0.5]], "relaxed_in": "r²SCAN+rVV10", "starting_structure": "a measured one from the Crystallography Open Database"}, "values": {"band_gap_by_LC-ωPBE_in_eV": 12.06}, "notes_on_the_results": {"notes": ["Band gap (LC-ωPBE): 12.06 eV, direct, at Γ. r²SCAN+rVV10's own gap is 5.81 eV, and direct."]}, "run_times": {"this_calculation": ["LC-ωPBE single point (2 atoms, 5×5×5 k-mesh): 7 s on 16 vCPUs (Intel Xeon).", "The DFT code, double-range-separated hybrid single point with band energies (2 atoms, 5×5×5 k-mesh, bands at 4 k-points): 11 s on 16 vCPUs (AMD EPYC).", "Together these used 4.8 vCPU-minutes."]}}